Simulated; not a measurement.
{"material": "amorphous Al₂O₃", "defect": "N in place of O", "method": "These results are calculated by density functional theory, in the hybrid HSE06 unless a key names another functional. The film is modelled by 6 periodic cells, with no surface, which were chosen from 8 for a low energy and a wide gap. First the learned potential PET-MAD-S 1.6 quenched them from the melt at about 60 K/ps, with springs to keep hot anions from pairing. r²SCAN then aged each by keeping whichever of over 100 local disturbances lowered it, and r²SCAN+rVV10 relaxed it to zero stress. Plain r²SCAN then relaxed its atoms once more. Each site is a random O atom of a cell. The film only relaxes about the defect, and isn't melted or annealed with it, so an impurity that was there during growth may be bonded otherwise. Our plane-wave PAW DFT code relaxed each charge at fixed volume and spin, first in r²SCAN (500 eV) from distorted starts and from the neighbouring charges' structures, and then in HSE06 (450 eV) from the best of those, at the k-point (¼, ¼, ¼), with Γ too for the band edges. Spin–orbit coupling and zero-point motion are left out. Charged cells have Kumagai and Oba's correction, and vertical levels that of Gake et al., both in our own code, with the film's dielectric constants from perturbation theory in r²SCAN, at Γ in one to three of its cells.", "known_error": "In our tests, mostly on vacancies, H and main-group guests in oxides and nitrides, a site's thermodynamic level in HSE06 moved by 0.05 eV in VASP at the same structures (root mean square), by 0.2 in a cell four times as large, and by 0.2 with 60% more starts, which moved a mean of six sites by 0.1. Most hardly moved, and a few by 1 eV or more. Those starts moved HSE06's vertical levels by 0.4 eV, and formation energies in both HSE06 and r²SCAN by 0.2, apart from two sites in Si₃N₄. Where we compared them, HSE06's gaps of such cells lay from about 1.5 eV under measured ones (SiO₂ and AlN) to about 1 over (Nb₂O₅), so whether a level near an edge is in a real film's gap isn't settled.", "check_against_measurements": "In HSE06, eleven vertical levels in amorphous oxides were 0.9 eV from measured absorption, photoemission and detrapping energies (root mean square), which misses our bar of 0.6, though an absorption also has the attraction that these leave out. The error in a change was 1.2 eV, against 2.1 for predicting none. HSE06's thermodynamic levels in two silicate glasses failed against redox potentials in melts: under 80% of pairs were in order, and changes were worse than predicting none. A melt compensates each charge and these cells don't, and the errors follow the defect's charge, by about 1 eV for each unit.", "definitions": "A level is the Fermi level at which two relaxed charges are equal in energy, whatever barrier lies between them. A vertical level keeps the atoms of its first charge, and has no attraction between electron and hole. Each method's edges are its own highest filled and lowest empty levels of the same cell with nothing added. They can be tail states, and they and the film's own traps can lie on the miscoordinated atoms that a fast quench leaves. U is the level at which a charge gains an electron less that at which it loses one. It is given only at sites where every carrier is on or beside the defect, so its mean needn't be the difference of the mean levels. A carrier counts as spread if under about half of it lies in a sphere of 15 atoms' volume. So small a cell can't hold a shallow, hydrogen-like state. A state with no unpaired electron is spin-restricted. Each method has its own state of each charge, which is the lowest that it found, except that one with a spread carrier has to be 0.7 eV lower to count, and one with a carrier trapped elsewhere 0.5 eV. Charges that weren't tried can be lower, as the film itself can trap further carriers. A bond is any contact within 0.45 Å of the covalent radii's sum that no third atom bridges at over 80°. Formation energies have the Fermi level at the method's own valence edge, and exchange atoms with N₂ molecules and O₂ molecules. They leave out what the glass itself gained, where undoing the defect shows a gain. An atom's spin or share is that in its Voronoi cell.", "charges_tried": ["+1", "0", "−1"], "site": "5 of 6", "place_angstrom": [8.14, 3.91, 8.41], "bonds_of_the_O_that_was_there_in_r2scan": "Al at 1.72, Al at 1.74, Al at 1.95 Å", "the_host_cells_atoms_by_number_of_bonds_in_r2scan": {"Al": {"4": 24, "5": 18, "6": 2}, "O": {"2": 4, "3": 58, "4": 4}}, "structure_before_relaxing_made_from_the_r2scan_host": {"lattice_angstrom": [[10.76, 0.053, -0.124], [0.053, 10.451, 0.085], [-0.123, 0.085, 10.452]], "positions_angstrom": {"Al1": [5.57, 2.21, 2.63], "Al2": [6.56, 7.58, 10.44], "Al3": [8.26, 2.24, 7.97], "Al4": [1.29, 0.27, 4.81], "Al5": [3.82, 8.8, 1.04], "Al6": [1.55, 2.89, 6.32], "Al7": [9.18, 9.46, 0.87], "Al8": [4.74, 8.93, 8.48], "Al9": [1.46, 7.59, 5.53], "Al10": [5.71, 5.03, 8.74], "Al11": [4.79, 2.95, 6.31], "Al12": [0.52, 2.79, 3.82], "Al13": [7.01, 4.79, 1.19], "Al14": [9.42, 7.19, 7.05], "Al15": [5.37, 8.27, 4.06], "Al16": [2.75, 3.85, 2.06], "Al17": [10.48, 10.25, 8.64], "Al18": [10.44, 5.08, 5.86], "Al19": [2.83, 6.94, 2.74], "Al20": [4.54, 10.47, 5.92], "Al21": [7.46, 10.22, 8.78], "Al22": [10.41, 4.63, 1.31], "Al23": [8.62, 9.51, 6.16], "Al24": [3.4, 6.16, 10.21], "Al25": [3.14, 4.82, 4.74], "Al26": [3.12, 3.59, 9.37], "Al27": [5.78, 2.25, 10.0], "Al28": [2.93, 1.21, 8.31], "Al29": [8.92, 5.18, 9.27], "Al30": [6.13, 7.31, 6.44], "Al31": [8.54, 0.95, 3.16], "Al32": [6.01, 5.14, 3.85], "Al33": [3.06, 6.56, 7.48], "Al34": [6.32, 10.14, 1.97], "Al35": [1.05, 0.19, 1.58], "Al36": [1.97, 8.87, 8.66], "Al37": [7.49, 4.44, 6.65], "Al38": [0.41, 7.01, 9.93], "Al39": [7.26, 1.35, 5.45], "Al40": [3.32, 0.72, 3.01], "Al41": [8.61, 3.69, 3.66], "Al42": [7.81, 7.52, 2.64], "Al43": [0.09, 2.44, 9.64], "Al44": [0.0, 8.19, 3.4], "O45": [5.49, 1.46, 5.67], "O46": [1.37, 1.04, 3.14], "O47": [6.76, 8.82, 3.2], "O48": [6.01, 1.39, 1.1], "O49": [0.59, 1.65, 5.54], "O50": [2.71, 6.13, 5.79], "O51": [1.42, 7.17, 3.69], "O52": [3.29, 5.27, 3.04], "O53": [8.05, 2.66, 6.27], "O54": [7.42, 4.56, 4.71], "O55": [8.45, 0.11, 4.7], "O56": [7.04, 1.45, 9.08], "O57": [0.55, 8.76, 9.71], "O58": [2.18, 8.19, 7.05], "O59": [5.66, 6.67, 4.78], "O60": [8.12, 8.06, 0.96], "O61": [2.06, 6.72, 9.09], "O62": [5.58, 8.93, 0.88], "O63": [3.78, 5.03, 8.49], "O64": [10.69, 9.37, 1.88], "O65": [9.83, 6.63, 8.74], "O66": [9.94, 9.14, 7.24], "O67": [5.09, 0.41, 3.1], "O68": [5.96, 3.98, 10.24], "O69": [1.73, 2.61, 9.02], "O70": [7.2, 2.04, 3.66], "O71": [0.63, 9.15, 4.82], "O72": [3.06, 0.19, 4.79], "O73": [4.6, 7.49, 7.51], "O74": [3.69, 2.42, 2.53], "O75": [8.96, 9.92, 9.63], "O76": [0.31, 1.04, 0.32], "O77": [3.44, 9.02, 9.66], "O78": [9.87, 1.58, 8.32], "O79": [6.56, 5.89, 7.41], "O80": [1.49, 0.12, 8.21], "O81": [6.68, 6.2, 2.35], "O82": [2.82, 10.17, 1.64], "O83": [3.09, 4.43, 0.42], "O84": [3.17, 2.38, 6.88], "O85": [5.46, 9.03, 5.64], "O86": [3.96, 8.22, 3.06], "O87": [7.87, 7.94, 6.38], "O88": [8.11, 0.08, 1.75], "O89": [8.69, 4.37, 1.95], "O90": [10.12, 4.03, 10.1], "O91": [0.2, 6.18, 1.0], "O92": [7.58, 5.92, 10.23], "O93": [5.14, 6.53, 10.01], "O94": [4.21, 10.43, 7.67], "O95": [2.98, 7.2, 1.03], "O96": [8.94, 5.47, 6.64], "O97": [10.19, 4.22, 4.36], "O98": [4.72, 4.14, 5.0], "O99": [0.75, 4.2, 7.04], "O100": [7.59, 0.22, 7.0], "O101": [0.03, 6.78, 6.06], "O102": [9.26, 7.51, 3.5], "O103": [5.93, 3.94, 2.46], "O104": [5.82, 3.59, 7.51], "O105": [4.11, 2.1, 9.4], "O106": [0.99, 3.67, 2.22], "O107": [6.44, 8.82, 8.99], "O108": [2.01, 3.51, 4.68], "O109": [9.7, 2.19, 3.15], "N110": [8.14, 3.91, 8.41]}}, "gap_in_hse06_ev": 5.31, "gap_in_r2scan_ev": 4.22, "levels": [{"charges": "+1/0", "above_valence_edge_in_hse06_ev": 1.84, "below_conduction_edge_in_hse06_ev": 3.47, "above_valence_edge_in_r2scan_ev": 0.84}, {"charges": "0/−1", "above_valence_edge_in_hse06_ev": 2.16, "below_conduction_edge_in_hse06_ev": 3.15, "above_valence_edge_in_r2scan_ev": 1.4}], "vertical_levels": [{"from_charge": "0", "to_charge": "−1", "above_valence_edge_in_hse06_ev": 3.95, "below_conduction_edge_in_hse06_ev": 1.37}, {"from_charge": "−1", "to_charge": "0", "above_valence_edge_in_hse06_ev": 0.3, "below_conduction_edge_in_hse06_ev": 5.01}], "u_by_charge_in_hse06_ev": {"0": 0.32}, "gained_by_the_glass_itself_in_hse06_ev": 0.39, "gained_by_the_glass_itself_in_r2scan_ev": 0.33, "states_in_hse06": [{"charge": "+1", "unpaired_electrons": 0, "carriers": "on or beside the defect", "lowest_of_the_charges_tried_at_fermi_levels": "below 1.84 eV", "formation_energy_in_hse06_ev": 3.56, "formation_energy_in_r2scan_ev": 4.5, "correction_included_in_hse06_ev": 0.22, "bonds_of_the_added_N": "O at 1.50, Al at 1.82, Al at 1.87, Al at 2.02 Å", "new_bonds_between_anions": ["O96–N110 at 1.50 Å"], "other_minima": [{"uncorrected_energy_over_this_in_hse06_ev": 0.73, "unpaired_electrons": 2}], "unpaired_electrons_tried_in_either_method": [0, 2], "starts": {"HSE06": 2, "r²SCAN": 16}, "largest_force_ev_per_angstrom": 0.02, "relaxed_positions_of_atoms_that_moved_over_0.15_angstrom": {"Al3": [8.43, 2.43, 7.89], "Al14": [9.47, 7.33, 7.14], "Al18": [10.44, 4.95, 5.96], "Al29": [9.04, 5.3, 9.5], "Al37": [7.25, 4.41, 6.52], "O56": [7.2, 1.62, 9.01], "O69": [1.79, 2.58, 9.15], "O76": [0.29, 0.91, 0.25], "O90": [10.02, 3.87, 10.22], "O91": [0.02, 6.04, 0.84], "O96": [8.91, 5.1, 6.88], "O101": [-0.11, 6.66, 6.09], "N110": [8.54, 4.29, 8.08]}}, {"charge": "0", "unpaired_electrons": 1, "carriers": "on or beside the defect", "lowest_of_the_charges_tried_at_fermi_levels": "above 1.84 eV and below 2.16 eV", "formation_energy_in_hse06_ev": 5.39, "formation_energy_in_r2scan_ev": 5.34, "bonds_of_the_added_N": "Al at 1.84, Al at 1.87, Al at 1.94 Å", "atoms_with_most_spin": [{"atom": "N110", "spin": 0.82}], "unpaired_electrons_tried_in_either_method": [1], "starts": {"HSE06": 1, "r²SCAN": 16}, "largest_force_ev_per_angstrom": 0.036, "relaxed_positions_of_atoms_that_moved_over_0.15_angstrom": {"Al2": [6.38, 7.73, 10.51], "Al5": [3.9, 8.58, 0.94], "Al6": [1.5, 2.91, 6.54], "Al10": [6.59, 4.88, 8.82], "Al18": [10.44, 5.12, 5.67], "Al22": [10.39, 4.55, 1.12], "Al29": [9.92, 4.79, 8.34], "Al37": [7.46, 4.45, 6.4], "Al41": [8.57, 3.64, 3.48], "Al43": [0.27, 2.28, 9.57], "O62": [5.6, 9.16, 0.86], "O65": [10.08, 6.55, 8.62], "O69": [1.8, 2.63, 8.72], "O76": [0.54, 0.99, 0.3], "O77": [3.4, 9.17, 9.62], "O79": [6.65, 5.84, 7.29], "O82": [2.88, 10.03, 1.72], "O86": [4.05, 8.0, 2.89], "O89": [8.66, 4.28, 1.75], "O90": [10.51, 3.96, 9.9], "O92": [7.0, 6.07, 10.14], "O93": [4.68, 7.1, 10.54], "O95": [2.53, 7.21, 0.99], "O99": [0.4, 4.17, 7.17], "O104": [6.01, 3.56, 7.43], "O108": [1.81, 3.72, 4.91], "N110": [8.29, 3.97, 8.6]}}, {"charge": "−1", "unpaired_electrons": 0, "lowest_of_the_charges_tried_at_fermi_levels": "above 2.16 eV", "formation_energy_in_hse06_ev": 7.56, "formation_energy_in_r2scan_ev": 6.74, "correction_included_in_hse06_ev": 0.13, "bonds_of_the_added_N": "Al at 1.78, Al at 1.79, Al at 1.85, Al at 2.00 Å", "unpaired_electrons_tried_in_either_method": [0], "starts": {"HSE06": 1, "r²SCAN": 8}, "largest_force_ev_per_angstrom": 0.02, "relaxed_positions_of_atoms_that_moved_over_0.15_angstrom": {"Al2": [6.38, 7.71, 10.51], "Al5": [3.9, 8.56, 0.96], "Al6": [1.48, 2.92, 6.63], "Al9": [1.58, 7.69, 5.54], "Al10": [6.59, 4.77, 8.84], "Al11": [4.84, 2.95, 6.48], "Al18": [10.57, 5.18, 5.65], "Al22": [10.39, 4.56, 1.13], "Al24": [3.23, 6.15, 10.21], "Al29": [9.83, 4.81, 8.36], "Al37": [7.72, 4.46, 6.5], "Al43": [0.24, 2.31, 9.57], "O61": [2.01, 6.9, 9.05], "O62": [5.6, 9.13, 0.87], "O63": [3.54, 5.14, 8.53], "O65": [10.05, 6.57, 8.62], "O68": [6.04, 3.91, 10.37], "O69": [1.74, 2.66, 8.68], "O76": [0.54, 1.04, 0.32], "O77": [3.39, 9.17, 9.65], "O79": [6.51, 5.62, 7.19], "O81": [6.82, 6.18, 2.46], "O82": [2.88, 10.03, 1.74], "O86": [4.07, 7.99, 2.89], "O89": [8.69, 4.28, 1.79], "O90": [10.49, 3.98, 9.91], "O91": [0.04, 6.16, 0.99], "O92": [7.01, 6.07, 10.13], "O93": [4.67, 7.09, 10.52], "O95": [2.54, 7.19, 1.02], "O96": [9.1, 5.55, 6.54], "O99": [0.36, 4.19, 7.2], "O102": [9.27, 7.65, 3.57], "O104": [5.59, 3.33, 7.99], "O105": [3.96, 1.99, 9.53], "O108": [1.8, 3.8, 5.0]}}]}